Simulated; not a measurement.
{"formula": "Ba2O(SO4)", "space_group": "C2/m", "property": "effective masses", "method": {"name": "r²SCAN without spin–orbit coupling or phonons, as the bare bands' conductivity masses, averaged over each edge's carriers at 300 K", "program": "The DFT code and BoltzTraP2 26.3.1", "known_error": "We have no test on bands as narrow as its holes', whose masses depend strongly on the functional, and whose real carriers often hop as small polarons, while in our tests the electrons' masses of 12 semiconductors were 8% off HSE06's."}, "notes": ["A carrier's mass is the harmonic mean over directions.", "The distance to the next band is the least at one k-point, among the states within 0.1 eV of the edge.", "Values are capped at 50 mₑ. A heavier mass is only rough, and the interpolation's noise can make it far too light.", "Coordinates of k are in the reciprocal axes of the conventional cell.", "The remaining notes are on the crystal's structure and ground state.", "The gap in r²SCAN is typically 20 to 30% too narrow, by our tests."], "values": {"electron_mass_mₑ": 0.57, "electron_masses_by_direction_mₑ": {"along b": 0.52, "at 6° from the normal to the ab plane": 0.57, "at 6° from a": 0.63}, "electron_density_of_states_mass_mₑ": 0.56, "effective_density_of_conduction_states_at_300_K_per_cm3": 1e+19, "conduction_bottom_at": "Γ", "distance_to_the_next_conduction_band_eV": 0.95, "hole_mass_mₑ": 3.4, "hole_masses_by_direction_mₑ": {"along b": 1.2, "along c": "over 50", "normal to the bc plane": "over 50"}, "hole_density_of_states_mass_mₑ": 9.3, "effective_density_of_valence_states_at_300_K_per_cm3": 7.2e+20, "valence_top_at": "zone-boundary point k = (1, 0, −0.5)", "distance_to_the_next_valence_band_eV": 0.46}, "structure": {"cell": {"a": 14.367, "b": 5.845, "c": 7.504, "beta": 116.17}, "sites": [["Ba", "4i", 0.0224, 0, 0.2736], ["Ba", "4i", 0.3473, 0, 0.8906], ["S", "4i", 0.3315, 0, 0.3525], ["O", "4g", 0, 0.2479, 0], ["O", "4i", 0.221, 0, 0.3153], ["O", "4i", 0.3995, 0, 0.5679], ["O", "8j", 0.1489, 0.2918, 0.7412]], "relaxed_in": "r²SCAN", "starting_structure": "a calculated one from the Open Quantum Materials Database"}, "ground_state": {"method": "r²SCAN", "program": "dft", "energy_above_hull_meV_per_atom": 28, "magnetic_order": "none"}, "notes_on_the_results": {"notes": ["Holes, whose edge lies at the zone-boundary point k = (1, 0, −0.5): 1.16 mₑ along b, 61 along c and 370 normal to the bc plane, with a harmonic mean of 3.40. Their density-of-states mass, with all bands and valleys, is 9.33 mₑ. At the edge's own wavevector, the next band lies 0.70 eV lower. Among the states within 0.1 eV of the edge, that vertical distance falls to about 0.46 eV."]}, "run_times": {"this_property": ["r²SCAN single point with band energies, 5 runs (16 atoms, 36 k-points): from 10 s (bands at 69 k-points) to 17 s (bands at 320 k-points) on 16 vCPUs (AMD EPYC), summing to 75 s.", "r²SCAN single point with band energies (16 atoms, 36 k-points, bands at 1 k-point): 9 s on 4 vCPUs (AMD EPYC).", "BoltzTraP2, band interpolation and Boltzmann transport (16 atoms, 3 bands, 589 irreducible k-points): 5 s on 4 vCPUs (AMD EPYC).", "Together these used 21 vCPU-minutes."]}}